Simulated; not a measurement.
{"formula": "Ca2PN3", "space_group": "Cmce", "property": "Seebeck coefficient against doping and temperature", "of": {"carriers": "holes"}, "method": {"name": "Boltzmann equation at a constant relaxation time, on r²SCAN's bands with spin–orbit coupling", "program": "The DFT code and BoltzTraP2 26.3.1", "known_error": "In our only tests with gaps over 1 eV in r²SCAN, on three oxides and TiCoSb, whose gaps reach 2.2 eV, it fell short of all 14 measured coefficients, typically by a third. Our checks add no k-points between the lines that a note describes, so a value can occasionally be off by several times what they show, above all where many bands cross near an edge, as in a supercell."}, "notes": ["Each mass is that of one parabolic band with as many holes and the same conductivity or Seebeck coefficient.", "While one sign of carrier conducts, the coefficient depends on how the relaxation time changes with energy, and not on its length. The second set of values has scattering in proportion to the density of states, which in doped crystals missed measurements by more, nearly always falling short, and sometimes had the wrong sign.", "The highest power factor is sought among the dopings of 10¹⁷ to 10²¹ per cm³ that give the coefficient the carriers' own sign, and leave the Fermi level within 0.5 eV of the gap.", "Doping only moves the Fermi level in the static crystal's bands, which is crude at 10²¹ per cm³. Phonon drag and polarons are left out, and whether the crystal can be so doped or so heated isn't calculated.", "The remaining notes are on the crystal's structure and ground state.", "The gap in r²SCAN is typically 20 to 30% too narrow, by our tests."], "caution": "Some of these results are doubtful; see the notes after them.", "values": {"net_doping_per_cm3": [1e+18, 1e+19, 1e+20, 1e+21], "seebeck_coefficient_microvolt_per_K": {"300 K": [591, 393, 200, 50], "600 K": [665, 467, 270, 93], "900 K": [709, 510, 313, 127]}, "seebeck_coefficient_with_scattering_by_density_of_states_microvolt_per_K": {"300 K": [564, 366, 174, 32], "600 K": [634, 436, 240, 62], "900 K": [673, 474, 277, 88]}, "seebeck_coefficient_by_axis_microvolt_per_K": {"a": {"300 K": [586, 388, 194, 48], "600 K": [660, 462, 265, 90], "900 K": [703, 505, 308, 122]}, "b": {"300 K": [null, null, null, 78], "600 K": [null, null, 330, 135], "900 K": [768, 570, 372, 175]}, "c": {"300 K": [599, 401, 206, 47], "600 K": [668, 469, 272, 88], "900 K": [707, 509, 311, 123]}}, "conductivity_over_relaxation_time_1e18_per_ohm_m_s": {"300 K": [0.032, 0.31, 3.1, 27], "600 K": [0.029, 0.29, 2.9, 25], "900 K": [0.026, 0.26, 2.6, 23]}, "conductivity_over_relaxation_time_by_axis_1e18_per_ohm_m_s": {"a": {"300 K": [0.066, 0.66, 6.4, 51], "600 K": [0.058, 0.58, 5.7, 48], "900 K": [0.051, 0.51, 5.0, 43]}, "b": {"300 K": [null, null, null, 5.8], "600 K": [null, null, 0.45, 6.0], "900 K": [0.0052, 0.052, 0.53, 6.1]}, "c": {"300 K": [0.026, 0.26, 2.6, 24], "600 K": [0.025, 0.25, 2.5, 21], "900 K": [0.022, 0.22, 2.2, 19]}}, "fermi_level_below_the_valence_band_top_eV": {"300 K": [-0.12, -0.06, 0.01, 0.16], "600 K": [-0.29, -0.17, -0.04, 0.15], "900 K": [-0.47, -0.29, -0.11, 0.13]}, "conductivity_mass_in_electron_masses": {"300 K": [0.89, 0.9, 0.91, 1.1], "600 K": [0.97, 0.97, 0.98, 1.1], "900 K": [1.1, 1.1, 1.1, 1.2]}, "seebeck_mass_in_electron_masses": {"300 K": [2.1, 2.1, 2.1, 1.7], "600 K": [1.9, 1.9, 1.9, 1.6], "900 K": [1.8, 1.8, 1.7, 1.6]}, "highest_power_factor_over_relaxation_time_1e10_W_per_m_K2_s": {"300 K": 13, "600 K": 27, "900 K": 40}, "doping_at_that_power_factor_per_cm3": {"300 K": 2e+20, "600 K": 4e+20, "900 K": 6e+20}, "seebeck_coefficient_at_that_power_factor_microvolt_per_K": {"300 K": 157, "600 K": 164, "900 K": 170}, "gap_of_these_bands_eV": 3.09}, "structure": {"cell": {"a": 5.188, "b": 10.301, "c": 11.251}, "sites": [["Ca", "8f", 0, 0.0524, 0.1424], ["Ca", "8f", 0, 0.1377, 0.5741], ["P", "8f", 0, 0.2445, 0.3349], ["N", "8e", 0.25, 0.2887, 0.25], ["N", "8f", 0, 0.0888, 0.3597], ["N", "8f", 0, 0.1603, 0.9496]], "relaxed_in": "r²SCAN", "starting_structure": "a calculated one from the Materials Project"}, "ground_state": {"method": "r²SCAN", "program": "dft", "energy_above_hull_meV_per_atom": 0, "magnetic_order": "none"}, "notes_on_the_results": {"notes": ["The bands have a gap of 3.09 eV, against a gap of 3.09 eV without spin–orbit coupling.", "Within 0.3 eV of their top, the valence bands have maxima at Γ (one valley) and at Γ (one valley, 0.06 eV lower).", "The sums count the calculated bands' states within 1.2 eV of the band edges, with BoltzTraP2's limit on the Fermi function's argument (fd._FD_XMAX) set to 60. For the second set, our script finds the mean squared velocity at each energy in bins of 0.005 meV, on up to eight randomly shifted k-meshes.", "BoltzTraP2 interpolated the bands from 472 k-points that symmetry leaves distinct, and misses further points near the edges by about 1 meV. The crystal's lattice planes lie up to 11.3 Å apart, so each k-point near a band edge was put on a line of 12 across the zone, at right angles to those planes. As a check, the sums were repeated with lines of half as many, and with a Fourier series that is smoother from one line to the next, each time with other random shifts. That changes the given tables of Seebeck coefficients and conductivities by 5% or less, with a coefficient's size taken as at least 86 μV/K and at most 500. Any that it changes by over 5%, or doesn't give, is null, as is an axis's coefficient wherever its conductivity is. So is any mass or power factor that rests on one, or itself changes by over 10%, or whose best doping isn't settled.", "The values without an axis are for grains of all orientations side by side. It can conduct under 5% as well along b as it does at best, so the coefficient there is of little use."]}, "run_times": {"this_property": ["r²SCAN+SOC single point with band energies, 5 runs (24 atoms, 30 k-points): from 30 s (bands at 34 k-points) to 2.8 min (bands at 125 k-points) on 16 vCPUs, summing to 8.5 min.", "BoltzTraP2, band interpolation and Boltzmann transport, 3 runs (24 atoms, 15 bands): from 22 s (472 irreducible k-points) to 28 s (387 irreducible k-points) on 4 vCPUs (AMD EPYC), summing to 72 s.", "BoltzTraP2, band interpolation and search for valleys (24 atoms, 15 bands, 227 irreducible k-points): 4 s on 4 vCPUs (AMD EPYC).", "Together these used 2.3 vCPU-hours."]}}